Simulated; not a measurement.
{"material": "amorphous Hf₆₄Al₃₆ oxynitride with 47% N", "nominal_atomic_percent": {"Al": 14.55, "Hf": 25.87, "N": 28.0, "O": 31.57}, "how_its_cells_were_made": "The learned potential PET-MAD-S 1.6 cooled 6 melts of about 101 atoms (starting temperature 4200 to 4500 K) at 93 to 99 K/ps, with its pressure corrected to DFT's, to 45% of their starting temperature, and then to 300 K in a few ps. VASP, in r²SCAN+rVV10 without spin, then relaxed each glass's atoms and volume at 0 K. Springs kept the hot anions from pairing. So fast a quench leaves more disorder than a real glass has, and the composition may really crystallise or unmix.", "cell": "Number 1 of 6. One cell's values scatter about the glass's.", "atoms_in_the_cell": {"Al": 14, "Hf": 26, "N": 28, "O": 31}, "structure": {"method": "A learned potential's quench, last relaxed in r²SCAN+rVV10 by our DFT code.", "cubic_cell_side_angstrom": 10.677, "positions_angstrom": {"Al": [[7.9, 3.86, 3.96], [1.28, 4.53, 1.11], [10.64, 1.31, 0.79], [4.57, 9.59, 1.62], [6.99, 9.13, 3.45], [1.8, 4.37, 6.63], [3.43, 7.3, 6.17], [2.9, 9.82, 3.92], [6.91, 7.2, 0.96], [10.11, 3.45, 5.42], [9.42, 9.06, 0.85], [4.79, 4.76, 5.47], [3.23, 4.47, 9.05], [10.63, 4.6, 8.8]], "Hf": [[3.92, 9.72, 9.34], [1.19, 1.54, 3.92], [6.12, 5.81, 7.97], [7.29, 10.37, 9.52], [5.47, 2.15, 10.63], [5.36, 9.63, 6.44], [5.51, 4.53, 2.58], [9.82, 10.19, 7.87], [1.45, 9.17, 1.34], [8.07, 1.12, 5.22], [4.91, 2.31, 7.19], [2.85, 1.6, 1.45], [8.76, 7.25, 9.38], [7.25, 6.82, 5.15], [1.18, 7.88, 8.95], [8.67, 4.27, 0.47], [10.04, 9.35, 4.29], [5.16, 1.5, 3.9], [1.99, 4.94, 3.9], [2.02, 1.86, 8.68], [9.44, 6.56, 2.73], [8.06, 1.12, 2.06], [10.53, 6.68, 6.4], [2.05, 9.92, 6.64], [3.94, 6.75, 0.2], [7.86, 2.74, 8.18]], "N": [[2.66, 8.31, 10.39], [5.16, 6.52, 6.24], [1.6, 3.87, 8.42], [6.17, 3.84, 7.57], [8.72, 0.92, 8.8], [3.95, 5.12, 3.78], [4.77, 2.73, 1.83], [1.38, 3.33, 5.11], [10.5, 8.83, 10.03], [10.54, 6.42, 8.61], [4.08, 0.26, 0.33], [1.23, 10.28, 4.75], [7.32, 7.39, 2.91], [7.15, 2.22, 3.58], [3.08, 8.82, 2.42], [9.41, 7.43, 4.81], [3.49, 0.43, 7.81], [0.5, 8.61, 7.09], [8.8, 6.38, 0.71], [3.26, 0.94, 3.46], [3.66, 9.08, 5.42], [8.41, 10.31, 3.43], [1.06, 0.45, 2.03], [1.88, 6.18, 5.78], [1.43, 1.74, 10.5], [5.98, 0.77, 5.85], [8.55, 2.78, 6.25], [10.39, 8.42, 2.31]], "O": [[0.8, 0.72, 7.54], [6.99, 3.37, 10.44], [8.28, 8.95, 8.35], [6.68, 8.76, 5.21], [0.78, 5.69, 2.39], [9.18, 10.29, 5.99], [1.8, 3.29, 2.31], [0.01, 4.37, 10.65], [4.27, 5.93, 9.08], [8.9, 4.21, 9.01], [3.61, 4.19, 6.95], [7.92, 6.45, 7.08], [4.77, 2.95, 5.2], [9.43, 2.52, 1.38], [9.43, 4.69, 4.23], [9.91, 1.87, 4.25], [6.13, 1.36, 8.71], [6.84, 6.62, 9.67], [9.34, 0.12, 0.74], [5.52, 5.87, 1.16], [3.05, 8.29, 7.76], [3.96, 2.85, 9.29], [5.68, 10.19, 2.9], [7.67, 4.5, 2.29], [7.8, 8.73, 0.23], [6.76, 0.7, 0.6], [5.7, 9.36, 8.47], [10.53, 4.64, 6.77], [6.55, 4.9, 4.57], [5.29, 8.31, 0.61], [2.69, 5.09, 0.17]]}}, "density": {"method": "The volume that VASP's r²SCAN+rVV10 gave after the learned potential's quench.", "known_error": "It was 4% from the measured density (root mean square) in 45 oxide glasses and dense films.", "g_per_cm3": 8.06}, "thermal_conductivity": {"method": "Calculated by the harmonic theory of Allen and Feldman, in r²SCAN+rVV10 without spin, by our plane-wave PAW DFT code. That relaxed the cell's atoms again at its volume, to 0.003 eV/Å, and found its force constants by perturbation theory, at 500 eV and Γ. They were interpolated to 4×4×4 wavevectors, with the long-ranged forces of the Born charges. A mode's diffusivity sums its couplings to the others by the heat flux, and we gave that sum's delta function a Gaussian's standard deviation of 1.3 meV, which is four spacings of the lower half of the modes. The modes have Bose–Einstein statistics, and the structure is frozen at every temperature. Anharmonicity, the long free paths of sound waves, any electrons' heat and a film's interfaces are left out.", "known_error": "It usually reads low, and it failed its check on films. For about 55 bulk oxide glasses at room temperature, it gave a median 0.8 of the measured value, and 0.65 to 1.1 for eight in ten. About a quarter of those were measured as diffusivities, which we multiplied by our own heat capacities. For 19 oxide and nitride films the median was 0.8 too, but that range was 0.5 to 1.6, and it predicted the changes between one laboratory's films no better than assuming none. In–Zn and In–Ga–Zn oxides read 0.45 to 0.75, and no oxide of Hf or Zr could be checked. Other temperatures are nearly unchecked, and the cold values can be much lower still, as Si₃N₄'s was at 100 K.", "cautions": ["Some of these results are doubtful; see the notes after them."], "at_300_k_w_per_m_k": 0.78, "along_x_y_and_z_at_300_k_w_per_m_k": [0.828, 0.698, 0.814], "by_temperature_w_per_m_k": {"100 K": 0.369, "150 K": 0.508, "200 K": 0.624, "250 K": 0.713, "300 K": 0.78, "400 K": 0.868, "500 K": 0.918, "600 K": 0.948}, "notes_on_the_results": {"cautions": ["In this cell, some interpolated modes away from Γ are imaginary, and are left out."]}}, "dielectric_response": {"method": "Perturbation theory in r²SCAN+rVV10 by our DFT code, on a shifted 2×2×2 mesh, with the ions' part from the harmonic modes at Γ. One soft mode can dominate that part in a cell.", "known_error": "These weren't themselves checked against measurements. In 356 oxide cells both constants were a median 2% above those of a method in VASP, whose static constant erred by about 25% against measured oxides. That one was 1.6 to 1.8 times too high for five of nine films with much La or Zr, and only 0.4 to 0.6 of the four highest measured constants, those of Nb₂O₅, SrTa₂O₆, LaLuO₃ and a bismuth borate.", "electronic_dielectric_constant": 5.19, "static_dielectric_constant": 23.4, "mean_born_charges_e": {"Al": 2.93, "Hf": 4.69, "N": -3.04, "O": -2.51}}, "run_times": ["r²SCAN+rVV10 relaxation, perturbation theory with a field and Allen–Feldman sums in our DFT code (99 atoms): 704 s on 16 vCPUs (AMD EPYC)."]}